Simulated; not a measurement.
{"film": "amorphous In–Ga–Zn oxide (In:Ga:Zn = 2:3:1)", "defect": "an oxygen vacancy", "method": "Plane-wave PAW DFT in VASP 6.6.1, with the potentials In_d, Ga_d_GW, Zn, O and H, at 450 eV, in a periodic amorphous cell of about 72 metal atoms, made self-consistent at the one k-point (¼, ¼, ¼). Each run begins with a rough one in PBEsol, which in a charged cell gives a BRMIX warning, as it starts from neutral atoms. Every run is a single point at a structure that r²SCAN relaxed in our DFT code, in a cell that a learned potential had quenched. A defect's structure is a minimum from a search about one site. It needn't be the lowest there, nor its charge the stable one. The cell has one defect for about 100 O, and a uniform background cancels any charge. Its O are matched to the perfect film's by the least movement, which also names any vacant site, and a distance from the defect is from the nearest of that site and its H. r²SCAN and LAK are meta-GGAs, and HSE06 is a screened hybrid. A quadrupole coupling, as NMR sees it, is C_Q = eQV_zz/h, where V_zz is the largest principal value in size of the electric field gradient at the nucleus, with the atoms at rest and no spin. η is that tensor's asymmetry, from 0 to 1, and near 1 the sign of C_Q means little. Q is 2.85783 for ²H, −25.58 for ¹⁷O, 772 for ¹¹⁵In, 107 for ⁷¹Ga and 122 for ⁶⁷Zn, in mb (Pyykkö, Mol. Phys. 116, 1328, 2018), the last good to 8%. The cores are frozen, so their polarisation is left out. The atoms described are any H, any hydroxyl's O, the nearest metal to any H on metal and, where electrons are trapped, the nearby metal or pair of metals whose spheres gain most s electrons in r²SCAN. Beside an H, those must also match the metals that hold the electrons in our DFT code. If that leaves no O or no metal, the most changed one is added, which is that within 4 Å whose 1s level the defect moves most, up or down. In, Ga and Zn count as bonded to O within 2.65, 2.35 and 2.5 Å, and to H within 2.45, 2.2 and 2.25, and H to O within 1.3.", "film's_making": "The film is modelled by 8 cubic, periodic and stoichiometric cells of 174 atoms, with no surface and no hydrogen of their own. A learned potential cooled each from a melt, at 10 K/ps from 1,900 to 700 K, at no pressure. r²SCAN relaxed the cells to zero pressure, though a cube keeps a shear stress of about 1 GPa, and aged them: it put a vacancy (neutral, and +2) or a proton at each O, or a hydride beside each metal atom, relaxed, undid that and relaxed again, and kept any form that was over 0.04 eV lower with no O–O or metal–metal bond. A wider search can still find lower ones. A sputtered or ALD film isn't made so, and its structure may differ.", "known_errors": "Against PySCF's r²SCAN with all electrons in 11 small molecules, the gradients at In, Ga and Zn were on average 10 to 12% too small with the usual potentials, and 2 to 4% with semicore ones, which free the next s and p shells. With either they were about 4% too small at O, and 3% too large at H. In four cells of amorphous InGaZnO₄, semicore potentials raised In's by 10%, Ga's by 9% and Zn's by 4%. No value here is corrected for that. In five defects' cells with the usual potentials, a cutoff of 600 eV or four k-points moved an element's in r²SCAN by under 1% on average. No larger cell was tried, and no second code has repeated a film.", "lab_check": "Against seven measured couplings of Zn, Ga and O in crystalline oxides and hydroxides, r²SCAN's median miss was 20%, which misses our bar of 15%, LAK's 20% and HSE06's 18%. r²SCAN's were 20 to 26% too small at three Ga, 43% at the one Zn, and up to 17% too large at three O. With semicore potentials, which we tried afterwards, its median miss was 18%. We found none at In or H, or in a film.", "series": "Quadrupole couplings: oxygen vacancies in amorphous In–Ga–Zn oxide (In:Ga:Zn = 2:3:1)", "cell": {"name": "cell 6, site 72", "atoms_with_no_defect": "In24 Ga36 Zn12 O102", "side_Å": 13.13, "film's_density_g/cm³": 5.81}, "charge": "0", "metals_about_the_vacant_site_in_the_perfect_film": "InGa2", "atoms_within_4_Å_of_the_defect_or_described_below,_by_their_numbers_in_this_cell,_xyz_in_Å": "the vacant site: 0.00 0.00 0.00; Ga 54: -1.17 -0.74 0.74; Ga 46: -0.41 0.57 -1.43; In 16: 2.04 -0.94 0.63; O 85: 0.33 -1.58 1.80; O 116: -0.98 2.32 -1.16; O 78: 1.07 0.59 -2.58; O 151: 2.27 -1.42 -1.36; O 114: -2.29 -2.02 -0.07; O 149: -1.85 -0.06 -2.47; O 142: -2.43 -0.24 2.07; O 140: 3.23 0.81 0.26; Ga 47: -3.11 -0.84 -1.31; O 166: 1.53 3.19 -0.64; O 143: -3.49 0.80 -0.49; O 147: 0.35 1.06 3.46; O 159: 2.49 -0.31 2.74; Ga 42: 0.72 -0.79 3.63; In 15: 2.60 2.17 -2.05; Ga 32: 2.21 -1.00 -3.13", "nuclei": [{"nucleus": "¹⁷O of atom 151", "is": "the most changed O within 4 Å", "neighbours_(and_how_many_O_each_metal_has)": "Ga at 1.82 Å (5 O), Ga at 1.86 Å (5 O), In at 2.07 Å (5 O)", "from_the_defect_Å": 3.01, "in_the_perfect_film": "Ga at 1.81 Å (5 O), Ga at 1.83 Å (5 O), In at 2.09 Å (6 O)", "moved_from_there_Å": 0.15, "in_the_perfect_film_in_r²SCAN": {"C_Q_MHz": 4.45, "η": 0.68}, "C_Q_MHz": {"r²SCAN": 4.61, "LAK": 4.23, "HSE06": 4.84}, "η": {"r²SCAN": 0.9, "LAK": 0.94, "HSE06": 0.86}}, {"nucleus": "⁷¹Ga of atom 54", "is": "a metal with a share of the trapped electrons", "neighbours": "O at 1.88, 1.90 and 2.01 Å; nearest metal Ga at 2.64 Å", "from_the_defect_Å": 1.57, "in_the_perfect_film": "O at 1.84, 1.84, 1.84 and 1.92 Å; nearest metal Ga at 2.93 Å", "moved_from_there_Å": 0.34, "s_electrons_gained_in_r²SCAN": 0.09, "in_the_perfect_film_in_r²SCAN": {"C_Q_MHz": 22.0, "η": 0.6}, "C_Q_MHz": {"r²SCAN": 20.6, "LAK": -21.5, "HSE06": -21.5}, "η": {"r²SCAN": 0.99, "LAK": 0.95, "HSE06": 0.99}}, {"nucleus": "⁷¹Ga of atom 46", "is": "a metal with a share of the trapped electrons", "neighbours": "O at 1.87, 1.87 and 1.89 Å; nearest metal Ga at 2.64 Å", "from_the_defect_Å": 1.59, "in_the_perfect_film": "O at 1.83, 1.84, 1.85 and 1.85 Å; nearest metal Ga at 3.14 Å", "moved_from_there_Å": 0.3, "s_electrons_gained_in_r²SCAN": 0.06, "in_the_perfect_film_in_r²SCAN": {"C_Q_MHz": -8.6, "η": 0.53}, "C_Q_MHz": {"r²SCAN": -6.5, "LAK": -6.8, "HSE06": -6.9}, "η": {"r²SCAN": 0.44, "LAK": 0.56, "HSE06": 0.44}}], "other_atoms_within_4_Å": {"columns": "the atom (and its neighbours), its distance from the defect in Å, C_Q in MHz in the perfect film in r²SCAN, the same here in r²SCAN, LAK and HSE06, and η here in r²SCAN", "rows": ["In 16 (5 O, was 6 O) 2.33 119 147 144 154 0.93", "O 85 (InGa2Zn) 2.42 2.61 1.47 1.48 1.41 0.79", "O 116 (InGa2) 2.77 4.30 4.20 3.79 4.46 0.91", "O 78 (In2Ga2) 2.85 -3.53 -3.81 -3.63 -3.89 0.84", "O 114 (InGa2) 3.05 6.07 5.81 5.48 5.99 0.47", "O 149 (Ga3) 3.09 5.88 5.75 5.40 5.87 0.10", "O 142 (InGa2) 3.20 6.27 6.24 5.92 6.44 0.57", "O 140 (In2Ga) 3.34 -3.57 -3.36 -3.34 -3.39 0.52", "Ga 47 (4 O) 3.48 8.7 9.4 9.5 9.8 0.41", "O 166 (InGa2) 3.60 4.58 4.29 3.90 4.53 0.68", "O 143 (InGa2) 3.62 4.96 4.86 4.58 5.04 0.54", "O 147 (InGa2) 3.64 3.76 3.25 3.11 3.33 0.55", "O 159 (In2Ga2) 3.72 2.97 2.69 2.55 2.81 0.74", "Ga 42 (5 O) 3.78 12.6 17.6 17.6 18.1 0.16", "In 15 (5 O) 3.96 -296 -306 -303 -322 0.52", "Ga 32 (5 O) 3.96 -36.7 -35.7 -36.1 -37.0 0.48"]}, "run_times": ["r²SCAN ground state, with core levels and field gradients, in VASP, 2 runs (173 to 174 atoms): 623 to 828 s each on 16 vCPUs (AMD EPYC, Intel Xeon).", "LAK ground state, with core levels and field gradients, in VASP (173 atoms): 838 s on 16 vCPUs (AMD EPYC).", "HSE06 ground state, with core levels and field gradients, in VASP (173 atoms): 4,890 s on 16 vCPUs (AMD EPYC)."]}